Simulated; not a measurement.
{"formula": "Sc3Mo2Ge4", "space_group": "Pnma", "property": "orbital make-up of the electronic states", "method": {"name": "r²SCAN, with Löwdin's projections of the states", "program": "our DFT code", "known_error": "In our tests on 61 crystals, our DFT code and VASP agreed within 0.05 eV on a centre and 1 point on a share nine times in ten, but another choice of orbitals often changes a share by 10 to 60% of itself, and typically moves a centre by 0.1 eV, or by 0.3 for an early metal's d and 0.7 for a metal's p."}, "notes": ["Our DFT code projects the states on free atoms' orbitals, made orthogonal by Löwdin's method, and our own script averages over energy, so counts and shares are approximate.", "A shell's centre is the mean energy of the middle 80% of its filled states, over all its element's atoms, and its marks are the means around their 10% and 90% points. Its count includes its share of the bonds, so a formally empty shell has one too.", "Energies are from the Fermi level, and states are counted down to −17 eV. A shell may have gaps between its marks, so its centre is a mean and needn't be a level. Weight in a distant band can pull a mark far out, and the centre too.", "Densities of states are of both spins, and are converged to about 5%, except beside narrow peaks and in dips. Those at the Fermi level are averaged over about 0.1 eV, so beside a steep edge they take in its tail.", "The rest of the states lies in shells that aren't named, such as most elements' outer s, or in no orbital, as between the atoms. Most metals' empty p shells aren't projected on, so their neighbours' counts and shares take in part of that weight.", "The d shell of Sc is wide enough to take in part of the neighbours' states, so its weight in the filled states and at the Fermi level can be too high."], "values": {"filled_shells": {"Sc 3d": {"electrons_per_atom": 2.0, "centre_eV": -1.93, "lower_mark_eV": -6.2, "upper_mark_eV": -0.3}, "Mo 4d": {"electrons_per_atom": 5.5, "centre_eV": -2.21, "lower_mark_eV": -5.4, "upper_mark_eV": -0.5}, "Ge 4s": {"electrons_per_atom": 1.3, "centre_eV": -9.22, "lower_mark_eV": -10.9, "upper_mark_eV": -6.1}, "Ge 4p": {"electrons_per_atom": 3.0, "centre_eV": -3.25, "lower_mark_eV": -6.0, "upper_mark_eV": -1.3}}, "states_at_the_fermi_level_per_eV_per_atom": 0.59, "mean_states_per_eV_per_atom_in_ranges_from_the_fermi_level": {"−1.5 to 0 eV": 0.66, "−0.3 to 0 eV": 0.47, "0 to 0.3 eV": 0.39, "0 to 1.5 eV": 0.52}, "shares_at_the_fermi_level_percent": {"Sc 3d": 43, "Mo 4d": 40, "Ge 4p": 13, "Ge 4s": 1, "the rest": 4}, "states_at_the_fermi_level_per_eV_per_atom_of_its_element": {"Sc 3d": 0.76, "Mo 4d": 1.06, "Ge 4s": 0.01, "Ge 4p": 0.17}}, "structure": {"cell": {"a": 6.81, "b": 13.097, "c": 6.971}, "sites": [["Sc", "4c", 0.1698, 0.25, 0.0089], ["Sc", "8d", 0.0055, 0.0936, 0.6737], ["Mo", "8d", 0.1549, 0.6224, 0.8242], ["Ge", "4c", 0.0488, 0.25, 0.3777], ["Ge", "4c", 0.3043, 0.25, 0.6365], ["Ge", "8d", 0.1778, 0.0384, 0.0368]], "relaxed_in": "r²SCAN", "starting_structure": "a calculated one from the Materials Cloud three-dimensional crystals database, as copied in the data set Massive Atomic Diversity"}, "ground_state": {"method": "r²SCAN", "program": "our DFT code", "energy_above_hull_meV_per_atom": 44, "magnetic_order": "none"}, "notes_on_the_results": {"notes": ["Within 1.5 eV of the Fermi level the density of states, per eV and atom and averaged over about 0.1 eV, is highest (0.98) at the upper end of that range. Within 1.5 eV of the Fermi level it is lowest (0.19) at +0.30 eV."]}, "run_times": {"this_property": ["Our DFT code, r²SCAN single point with density of states (36 atoms, 75 k-points, 500-point k-mesh for the density of states): 2.6 min on 16 vCPUs (AMD EPYC)."]}}